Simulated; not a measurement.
{"formula": "FePd3Pt12", "space_group": "P4/mmm", "property": "relaxed structure and formation energy", "method": {"name": "r²SCAN", "program": "dft", "known_error": "On magnetic metals in our tests, it missed measured formation enthalpies by 0.08 eV per atom and volumes by 2% on average. Its competing phases and elements may have used any of our builds. Put on one zero, their energies agreed within 0.13 meV per atom in nine of ten, but about one magnetic run in fifty ended in another state."}, "notes": ["A learned potential took the relaxation's first steps, and DFT finished it. No distortion of lower symmetry was looked for, except any that an order of spins or orbitals brings, so the crystal may be unstable against one.", "The values with spin–orbit coupling rest on a further run, with no atom moved and the spins started along c. All the others leave it out.", "The hull is built from a list of measured and predicted phases of these elements, in the same method. Most of those were relaxed by a learned potential and then loosely by DFT, which in a few left the potential's cell as it was.", "In our tests the cohesive energies of 22 transition metals missed by 0.4 eV per atom on average, and a compound carries its elements' errors in proportion.", "The states at the Fermi level are averaged over about 0.1 eV.", "A label such as Pd1 counts that element's sites, in the structure's order.", "The formation energy is relative to ferromagnetic bcc Fe, fcc Pd (ferromagnetic in r²SCAN, unlike the real metal; the moments lower that metal by about 10 meV per Pd atom) and fcc Pt.", "Our list of phases has no other structure of this formula, so none was compared.", "r²SCAN puts the magnetic metals Cr, Fe and Co too low in energy beside many of their compounds, so one that has been made can seem unstable, most of all where that element is among its competing phases. In our tests, the formation energies of CoSb, Co₂P, Zr₂Co, HfCo₂, FeGe, FeSi and Cr₃Si lay about 0.1 to 0.2 eV per atom above measured ones, but those of Pt's alloys with Cr or Fe (CrPt₃, FePt, FePt₃ and Fe₃Pt) lay about as far below.", "r²SCAN can give a metal moments that are too large, or that the real one lacks, and can choose the wrong order."], "structure": {"cell": {"a": 3.918, "c": 15.684}, "sites": [["Fe", "1a", 0, 0, 0], ["Pd", "1b", 0, 0, 0.5], ["Pd", "2g", 0, 0, 0.2483], ["Pt", "1c", 0.5, 0.5, 0], ["Pt", "1d", 0.5, 0.5, 0.5], ["Pt", "2h", 0.5, 0.5, 0.2475], ["Pt", "4i", 0, 0.5, 0.1201], ["Pt", "4i", 0, 0.5, 0.3745]], "relaxed_in": "r²SCAN", "before_relaxation": {"source": "a calculated one from the Alexandria database", "space_group": "P4/mmm", "cell": {"a": 3.942, "c": 15.877}, "sites": [["Fe", "1a", 0, 0, 0], ["Pd", "1b", 0, 0, 0.5], ["Pd", "2g", 0, 0, 0.2475], ["Pt", "1c", 0.5, 0.5, 0], ["Pt", "1d", 0.5, 0.5, 0.5], ["Pt", "2h", 0.5, 0.5, 0.2471], ["Pt", "4i", 0, 0.5, 0.1199], ["Pt", "4i", 0, 0.5, 0.374]]}}, "values": {"formation_energy_eV_per_atom": -0.108, "energy_above_hull_meV_per_atom": 3, "cohesive_energy_eV_per_atom": 5.43, "band_gap_eV": 0.0, "states_at_fermi_level_per_eV_per_atom": 1.23, "unenhanced_sommerfeld_coefficient_mJ_per_K2_per_mol_of_atoms": 2.89, "density_g_per_cm3": 18.73, "volume_Å3_per_atom": 15.05, "magnetic_order": "ferromagnetic", "kind_of_order_is_decided_in_this_method": true, "net_moment_μB_per_formula_unit": 7.38, "formation_energy_with_spin_orbit_eV_per_atom": -0.102, "band_gap_with_spin_orbit_eV": 0.0, "states_at_fermi_level_with_spin_orbit_per_eV_per_atom": 1.27, "dimensions_of_bonding": 3, "is_polar": false, "nearest_neighbours_Å": {"Fe–Pt": 2.72, "Pt–Pt": 2.72, "Pd–Pt": 2.77}, "neighbours": {"Fe": "12 Pt (8 at 2.72 and 4 at 2.77 Å) [cuboctahedron]", "Pd1 and Pd2": "12 Pt at 2.77 to 2.81 Å [cuboctahedron]", "Pt1": "8 Pt at 2.72 Å and 4 Fe at 2.77 Å [cuboctahedron]", "Pt2, Pt3 and Pt5": "4 Pd at 2.77 to 2.79 Å and 8 Pt at 2.77 to 2.80 Å [cuboctahedron]", "Pt4": "2 Fe at 2.72 Å, 8 Pt (2 at 2.72, 4 at 2.77 and 2 at 2.80 Å) and 2 Pd at 2.81 Å [cuboctahedron]"}, "shortest_distances_of_other_pairs_Å": {"Fe–Pd": 3.89, "Fe–Fe": 3.92, "Pd–Pd": 3.92}, "lowest_mixture_of_other_formulas": [{"formula": "FePt8", "space_group": "I4/mmm", "share_of_atoms": 0.562, "formation_energy_eV_per_atom": -0.168, "structure_is_from": "Alexandria"}, {"formula": "Pd3Pt5", "space_group": "R-3m", "share_of_atoms": 0.25, "formation_energy_eV_per_atom": -0.036, "structure_is_from": "Alexandria"}, {"formula": "PdPt", "space_group": "R-3m", "share_of_atoms": 0.188, "formation_energy_eV_per_atom": -0.04, "structure_is_from": "the Materials Project"}], "energy_above_that_mixture_meV_per_atom": 3}, "run_times": {"relaxation_and_ground_state": ["The learned potential PET-OMat, first guess at the structure, which DFT may not use (16 atoms): 6 s on 4 vCPUs (Intel Xeon).", "r²SCAN single point, 5 runs (16 atoms): from 26 s (196 k-points, light settings) to 3.0 min (196 k-points, spin-polarised, light settings) on 4 vCPUs (Intel Xeon), summing to 6.2 min.", "r²SCAN single point, 10 runs (spin-polarised): from 16 s (16 atoms, 256 k-points, light settings) to 6.7 min (64 atoms, 64 k-points, light settings) on 16 vCPUs, summing to 15 min.", "r²SCAN relaxation, 4 runs (spin-polarised, 4 steps): from 34 s (16 atoms, 196 k-points) to 2.4 min (32 atoms, 576 k-points) on 16 vCPUs, summing to 5.2 min.", "r²SCAN single point (32 atoms, 324 k-points, spin-polarised): 16 min on 32 vCPUs (Intel Xeon).", "r²SCAN single point with band energies (16 atoms, 1,152 k-points, bands at 111 k-points, spin-polarised): 61 s on 16 vCPUs (AMD EPYC).", "r²SCAN single point with density of states (16 atoms, 98 k-points, 784-point k-mesh for the density of states, spin-polarised): 19 s on 16 vCPUs (AMD EPYC).", "r²SCAN+SOC single point with density of states (16 atoms, 98 k-points, 784-point k-mesh for the density of states): 86 s on 16 vCPUs (Intel Xeon).", "Together these used 15 vCPU-hours."]}}